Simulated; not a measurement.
{"formula": "K3SrAm2O6", "space_group": "C2/m", "property": "plasma frequency and Fermi velocity", "method": {"name": "r²SCAN", "program": "The DFT code and BoltzTraP2 26.3.1", "known_error": "In our tests on 28 metals, its plasma frequencies missed the measured ones by 13% in the median and were mostly too high, most of all in the magnets Fe and FeSn, at 1.7 and 2.6 times the measured."}, "notes": ["BoltzTraP2 interpolated the bands from 12530 irreducible k-points. The sums over the Fermi surface are at 300 K, without spin–orbit coupling. The plasma frequency is Drude's, unscreened. All electrons are taken to have one mean free path λ, which isn't calculated. Correlations that make electrons heavier are left out.", "In reality an actinide's 5f bands are much changed by spin–orbit coupling and by correlation, which are left out, so these figures are only a rough guide wherever those bands reach the Fermi level.", "These are the figures of the magnetic order that is given, and can change much with that order.", "The remaining notes are on the crystal's structure and ground state.", "Nearly all the compounds of Am from which the hull is built are copies of like elements' compounds, so a missing competing phase is likelier than usual.", "A partly filled 5f shell has several states in r²SCAN, and a calculation can end in one that is up to 0.1 eV per atom above the lowest, with another gap and another ranking of the magnetic orders. In our tests against measurement, r²SCAN bound trivalent americium too weakly, by about 0.8 eV for each Am atom, and tetravalent by 0.4. So it can make americium divalent where it really isn't.", "r²SCAN can give a metal moments that are too large, or that the real one lacks, and can choose the wrong order."], "caution": "Some of these results are doubtful; see the notes after them.", "values": {"plasma_frequency_eV": 0.31, "rms_fermi_velocity_1e5_m_per_s": 1.18, "resistivity_times_mean_free_path_1e-16_ohm_m2": 684, "lowest_plasma_frequency_eV": 0.06, "highest_plasma_frequency_eV": 0.5, "resistivity_times_mean_free_path_along_best_axis_1e-16_ohm_m2": 275, "resistivity_times_mean_free_path_along_worst_axis_1e-16_ohm_m2": null, "spin_polarisation_of_current_percent": 100}, "structure": {"cell": {"a": 6.284, "b": 10.715, "c": 6.531, "beta": 109.24}, "sites": [["K", "2a", 0, 0, 0], ["K", "4g", 0, 0.3362, 0], ["Sr", "2d", 0, 0.5, 0.5], ["Am", "4h", 0, 0.1676, 0.5], ["O", "4i", 0.2038, 0, 0.6863], ["O", "8j", 0.2375, 0.3189, 0.6921]], "relaxed_in": "r²SCAN", "starting_structure": "a guess, made by putting other elements into another crystal's structure, with its cell estimated from like compounds, by learned potentials and a fit to DFT's volumes"}, "ground_state": {"method": "r²SCAN", "program": "dft", "energy_above_hull_meV_per_atom": 0, "magnetic_order": "ferromagnetic", "kind_of_order_is_decided_in_this_method": false}, "notes_on_the_results": {"notes": ["The plasma frequency is 0.50 eV along b, 0.16 at 3° from a and 0.06 at 3° from the normal to the ab plane, with a root mean square of 0.31.", "The resistivity times λ is 275 × 10⁻¹⁶ Ω m² along b, 1500 at 3° from a and 10000 at 3° from the normal to the ab plane, with a harmonic mean of 684. A product of over 999 isn't given as a value, since it is only rough, and the k-mesh's noise can make it far too low.", "The mean plasma frequency is 0.31 eV for the majority spin and 0.00 eV for the minority spin, which add in squares. In these sums the two spins have 0.04 and 0.00 states per eV and atom. With one relaxation time, the current's spin polarisation is 100%, in favour of the majority spin.", "A plasma frequency under 0.2 eV may be mostly the k-mesh's noise.", "In this method it has few carriers, whose number rests on a slight overlap of the bands, so these figures are only rough.", "The remaining notes are on the crystal's structure and ground state.", "The ground state's moments on americium are the spins alone, without the orbital moments that spin–orbit coupling brings. The real moments on americium, and their order, may be quite different, or they may vanish.", "The magnetic order is undecided, since the lowest states are too close to rank with confidence.", "r²SCAN puts the filled 5f levels of americium too high and the empty ones too low, which can close a gap, and then makes its magnetic order unreliable. Such salts are usually insulators, so the real crystal may well have a gap.", "Spin–orbit coupling takes the ground state's density of states at the Fermi level from 0.08 to 0.11 per eV per atom."]}, "run_times": {"this_property": ["r²SCAN single point with band energies, 43 runs (12 atoms, 8×8×8 k-mesh, spin-polarised): from 36 s (bands at 129 k-points) to 4.3 min (bands at 611 k-points) on 16 vCPUs, summing to 77 min.", "BoltzTraP2, band interpolation and Boltzmann transport, 4 runs (12 atoms, 4 bands): from 3 s (129 irreducible k-points) to 28 s (2,114 irreducible k-points) on 4 vCPUs (AMD EPYC), summing to 42 s.", "BoltzTraP2, band interpolation and Boltzmann transport, 2 runs (12 atoms, 4 bands): 2.2 min (6,105 irreducible k-points) and 7.1 min (12,530 irreducible k-points) on 32 vCPUs (AMD EPYC).", "Together these used 26 vCPU-hours."]}}